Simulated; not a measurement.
{"formula": "ScZrGa4", "space_group": "Immm", "property": "Bader charges", "method": {"name": "r²SCAN, with Bader's analysis of the density", "program": "our DFT code", "known_error": "In our tests on over 100 crystals, our DFT code's and VASP's mean charges of an element differed by 0.01 e in the median, and by about 0.3 e at most, in perchlorates, where our DFT code's match a calculation with all the electrons."}, "notes": ["A Bader charge is not an oxidation state: in a salt it's usually smaller, and in an alloy it also counts how the atoms share the space.", "Our own script averages the atoms' charges, and gives any maximum of the density on a bond between two like atoms of a non-metal or metalloid to those atoms.", "Electrons between the atoms, as in an electride, count as an atom's unless the density has a maximum there."], "caution": "The crystal's structure or ground state is in some doubt; see the notes after the results.", "structure": {"cell": {"a": 4.234, "b": 6.723, "c": 7.353}, "sites": [["Sc", "2a", 0, 0, 0], ["Zr", "2d", 0.5, 0, 0.5], ["Ga", "8l", 0, 0.2554, 0.3338]], "relaxed_in": "r²SCAN", "starting_structure": "a calculated one from the Alexandria database"}, "values": {"mean_charges_e": {"Sc": 1.43, "Zr": 1.29, "Ga": -0.68}, "mean_basin_volumes_Å3": {"Sc": 11.8, "Zr": 16.0, "Ga": 19.2}}, "ground_state": {"method": "r²SCAN", "program": "our DFT code", "energy_above_hull_meV_per_atom": 57, "magnetic_order": "none"}, "notes_on_the_results": {"notes": ["The remaining notes are on the crystal's structure and ground state.", "Another structure of this formula, one built by analogy with a form of ScZrB₄, in space group Imm2, lies 56 meV per atom below the crystal."]}, "run_times": {"this_property": ["Our DFT code, r²SCAN single point with Bader charges (6 atoms, 864 k-points): 18 s on 4 vCPUs (AMD EPYC)."]}}